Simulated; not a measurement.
{"formula": "PbBr2", "space_group": "Pnma", "property": "an error bar on a formation energy", "method": {"name": "BEEF-vdW's ensemble, starting from the crystal as relaxed in r²SCAN+rVV10", "program": "VASP 6.6.1", "settings": {"compare": "elements"}, "run_in": "BEEF-vdW", "as_run": ["Energies in BEEF-vdW, by VASP. Each spread is one standard deviation over its ensemble of functionals, with the structures and densities held.", "The crystal was relaxed again in BEEF-vdW, and its volume grew by 33.7% and its space group became Cmce.", "In BEEF-vdW the crystal relaxed again into space group Cmce, with a volume 34% larger than its ground state's. So a difference from a value for the ground state's structure may be partly the structure's."], "by_quantity": ["formation energy: BEEF-vdW, with its ensemble's spread"], "in_general": "The crystal, its elements and competing phases are relaxed in BEEF-vdW, a trained functional with an ensemble of variants (Wellendorff et al., 2012). Of our 124 nonmagnetic compounds, 65% had a measured enthalpy within one spread. BEEF-vdW's formation enthalpies were 0.18 eV per atom too shallow for insulators, 0.12 for carbides, nitrides and borides, and about right for intermetallics. The spread misses errors that all variants share, as in NiO. VASP gives the energies, their parts, forces and stresses, and ASE makes the ensemble's members from the parts. Our own scripts step the structures to their minima, take differences between phases, and work out the members' spread and shares."}, "notes": ["Energies in BEEF-vdW, by VASP. Each spread is one standard deviation over its ensemble of functionals, with the structures and densities held.", "It wasn't set against any competing phase."], "values": {"formation_energy_in_BEEF-vdW_in_eV_per_atom": "-0.976 (relaxed again into space group Cmce, with a volume 34% larger than its ground state's)", "spread_of_the_formation_energy_over_BEEF-vdW's_ensemble_in_eV_per_atom": "0.087 (relaxed again into space group Cmce, with a volume 34% larger than its ground state's)"}, "structure": {"cell": {"a": 8.004, "b": 4.725, "c": 9.581}, "sites": [["Pb", "4c", 0.2344, 0.25, 0.0895], ["Br", "4c", 0.0172, 0.25, 0.8384], ["Br", "4c", 0.1419, 0.25, 0.4206]], "relaxed_in": "r²SCAN+rVV10", "starting_structure": "a measured one from the Crystallography Open Database"}, "notes_on_the_results": {"notes": ["The crystal was relaxed again in BEEF-vdW, and its volume grew by 33.7% and its space group became Cmce.", "Formation energy: −0.976 eV per atom, with a spread of 0.087, from fcc Pb (space group Fm-3m) and solid Br₂ (space group Cmce).", "In BEEF-vdW the crystal relaxed again into space group Cmce, with a volume 34% larger than its ground state's. So a difference from a value for the ground state's structure may be partly the structure's."], "on_the_method": {"uncertainty_of_the_calculation": {"formation energy": "0.09 eV per atom"}}}, "run_times": {"this_calculation": ["VASP, BEEF-vdW single point (12 atoms, 16 k-points, light settings): 36 s on 16 vCPUs (AMD EPYC).", "The learned potential PET-OMat, finite-difference Hessian to precondition DFT's relaxation, 3 runs (12 atoms): 8 to 10 s each on 4 vCPUs (AMD EPYC), summing to 28 s.", "VASP, BEEF-vdW relaxation, unconverged (12 atoms, 16 k-points, 26 steps): 22 min on 16 vCPUs (AMD EPYC).", "VASP, BEEF-vdW relaxation, 2 runs (12 atoms): 5.6 min (12 k-points, 5 steps) and 8.5 min (48 k-points, 3 steps) on 16 vCPUs (AMD EPYC).", "VASP, BEEF-vdW single point with its error ensemble, 3 runs: from 15 s (1 atom, 15×15×15 k-mesh) to 1.8 min (12 atoms, 48 k-points) on 16 vCPUs (AMD EPYC), summing to 2.5 min.", "Together these used 10 vCPU-hours."]}}